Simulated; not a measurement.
{"formula": "Ti(CO3)2", "space_group": "P2_1/c", "property": "surface energy and band edges", "of": {"face": "(0 1 1)", "termination": "O (out of CO), with C (out of CO) at 0.91 Å and O at 1.12 Å beneath it as cut"}, "method": {"name": "r²SCAN on a slab, with HSE06 for the band edges that are marked so", "program": "dft", "known_error": "In our tests on ten faces, ionisation energies were on average 0.4 eV off in HSE06 and 0.8 in r²SCAN, and up to 1.1 and 1.7 too low (MgO), and seven faces' affinities 0.3 and 0.4 eV off on average, and up to 0.9 and 1.2; the surface energy is untested."}, "notes": ["The band edges are the crystal's own, and leave out the face's states in the gap.", "The cut isn't flat, but goes round some atoms.", "The cut breaks 4.3 Ti–O (1.91 Å) bonds per nm², for the two new faces together.", "The slab is bare and stoichiometric. A learned potential (PET-OMat) chose its cut and starting positions, from which r²SCAN relaxed it, with its middle held. A reconstruction may have been missed.", "The remaining notes are on the crystal's structure and ground state.", "The gap in r²SCAN is typically 20 to 30% too narrow, by our tests."], "values": {"surface_energy_J_per_m2": 0.58, "ionisation_energy_eV": 8.81, "electron_affinity_eV": 6.49, "ionisation_energy_hse06_eV": 9.8, "electron_affinity_hse06_eV": 6.26, "gap_at_face_eV": 1.2, "filled_surface_states_above_valence_top_eV": 1.11, "tensile_surface_stress_averaged_over_directions_N_per_m": 0.2, "outer_atoms_move_out_from_slab_middle_A": {"O": -0.22}}, "structure": {"cell": {"a": 4.716, "b": 8.043, "c": 6.383, "beta": 120.23}, "sites": [["Ti", "2a", 0, 0, 0], ["C", "4e", 0.3687, 0.1926, 0.7989], ["O", "4e", 0.2077, 0.0734, 0.8235], ["O", "4e", 0.2385, 0.1622, 0.2451], ["O", "4e", 0.3503, 0.6704, 0.6759]], "relaxed_in": "r²SCAN", "starting_structure": "a calculated one from the Open Quantum Materials Database", "slab": {"atoms": 90, "thickness_A": 22.7, "surface_cell": {"a": 4.72, "b": 9.87, "gamma": 81.2}}}, "ground_state": {"method": "r²SCAN", "program": "dft", "energy_above_hull_meV_per_atom": 47, "magnetic_order": "none"}, "run_times": {"this_property": ["The learned potential PET-OMat, first guess at the structure, which DFT may not use (18 atoms): 14 s on 4 vCPUs (AMD EPYC).", "The learned potential PET-OMat, screening and relaxations of candidate slabs, 3 runs (at most 128 atoms): from 5.5 min (1 face) to 13 min (13 faces) on 16 vCPUs, summing to 24 min.", "r²SCAN single point, 11 runs: from 10 s (54 atoms, 6 k-points, cell with vacuum) to 96 s (54 atoms, 84 k-points, cell with vacuum) on 16 vCPUs (AMD EPYC), summing to 5.0 min.", "r²SCAN single point, 4 runs: from 11 s (18 atoms, 60 k-points) to 23 s (36 atoms, 6 k-points, cell with vacuum) on 4 vCPUs (AMD EPYC), summing to 66 s.", "r²SCAN single point, 5 runs: from 7 s (18 atoms, 90 k-points) to 87 s (54 atoms, 15 k-points, cell with vacuum) on 4 vCPUs, summing to 3.0 min.", "r²SCAN relaxation in a fixed cell, 3 runs (8 k-points, cell with vacuum): from 57 s (36 atoms, 10 steps) to 2.7 min (36 atoms, 11 steps) on 4 vCPUs, summing to 4.6 min.", "r²SCAN relaxation in a fixed cell, 6 runs (cell with vacuum): from 27 s (36 atoms, 12 k-points, 9 steps) to 44 s (90 atoms, 8 k-points, 9 steps) on 16 vCPUs (AMD EPYC), summing to 3.6 min.", "r²SCAN single point with band energies, 4 runs (cell with vacuum): from 32 s (54 atoms, 15 k-points, bands at 22 k-points) to 73 s (90 atoms, 15 k-points, bands at 22 k-points) on 16 vCPUs (AMD EPYC), summing to 3.2 min.", "r²SCAN single point with band energies, 2 runs (18 atoms, 40 k-points, bands at 1 k-point): 9 to 10 s each on 4 vCPUs (AMD EPYC).", "HSE06 single point with band energies (18 atoms, 40 k-points, bands at 3 k-points): 20 s on 16 vCPUs (AMD EPYC).", "HSE06 single point, 4 runs (cell with vacuum): from 29 s (36 atoms, 6 k-points) to 49 s (54 atoms, 6 k-points) on 16 vCPUs (AMD EPYC), summing to 2.5 min.", "Together these used 11 vCPU-hours.", "These runs were for 5 cuts of its faces together."]}}